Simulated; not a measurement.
{"formula": "Ca5Al2Si3O14", "space_group": "C2/c", "property": "surface energy and band edges", "of": {"face": "(1 0 -1)", "termination": "Si, with CaO at 0.12 Å beneath it as cut"}, "method": {"name": "r²SCAN on a slab, with HSE06 for the band edges that are marked so", "program": "dft", "known_error": "In our tests on ten faces, ionisation energies were on average 0.4 eV off in HSE06 and 0.8 in r²SCAN, and up to 1.1 and 1.7 too low (MgO), and seven faces' affinities 0.3 and 0.4 eV off on average, and up to 0.9 and 1.2; the surface energy is untested."}, "notes": ["The band edges are the crystal's own, and leave out the face's states in the gap.", "The cut breaks 20.9 Ca–O (2.43 to 2.80 Å), 3.5 Al–O (1.88 Å) and 3.5 Si–O (1.64 Å) bonds per nm², besides 7.0 Ca–O (3.03 to 3.12 Å) contacts, for the two new faces together.", "The slab is bare and stoichiometric. A learned potential (PET-OMat) chose its cut and starting positions, from which r²SCAN relaxed it, with its middle held. A reconstruction may have been missed.", "The remaining notes are on the crystal's structure and ground state.", "The gap in r²SCAN is typically 20 to 30% too narrow, by our tests."], "caution": "Some of these results are doubtful; see the notes after them.", "structure": {"cell": {"a": 9.044, "b": 5.173, "c": 21.584, "beta": 97.98}, "sites": [["Ca", "4e", 0, 0.1865, 0.25], ["Ca", "8f", 0.096, 0.2501, 0.5403], ["Ca", "8f", 0.2057, 0.2555, 0.861], ["Al", "8f", 0.0518, 0.245, 0.4018], ["Si", "4c", 0.25, 0.25, 0], ["Si", "8f", 0.1428, 0.2622, 0.684], ["O", "8f", 0.0371, 0.0357, 0.6477], ["O", "8f", 0.0626, 0.4652, 0.1605], ["O", "8f", 0.1035, 0.2243, 0.0487], ["O", "8f", 0.135, 0.4726, 0.9485], ["O", "8f", 0.1632, 0.2053, 0.7569], ["O", "8f", 0.1721, 0.0145, 0.4536], ["O", "8f", 0.2, 0.2547, 0.3453]], "relaxed_in": "r²SCAN", "starting_structure": "a calculated one from the Materials Cloud three-dimensional crystals database, as copied in the data set Massive Atomic Diversity", "slab": {"atoms": 240, "thickness_A": 21.8, "surface_cell": {"a": 5.17, "b": 22.21, "gamma": 90.0}}}, "values": {"surface_energy_J_per_m2": 1.44, "ionisation_energy_eV": 5.73, "electron_affinity_eV": 0.16, "ionisation_energy_hse06_eV": 6.48, "electron_affinity_hse06_eV": -0.12, "gap_at_face_eV": 4.34, "filled_surface_states_above_valence_top_eV": 0.47, "empty_surface_states_below_conduction_bottom_eV": 0.75, "tensile_surface_stress_averaged_over_directions_N_per_m": 0.3, "outer_atoms_move_out_from_slab_middle_A": {"Si": -0.9}}, "ground_state": {"method": "r²SCAN", "program": "dft", "energy_above_hull_meV_per_atom": 57, "magnetic_order": "none"}, "notes_on_the_results": {"notes": ["Relaxing forms new Si–O bonds of 1.76 Å in place of severed ones.", "It moves Ca atoms by up to 1.0 Å, so the values are of a face that has rearranged, and may no longer end as it was cut.", "The surface energy isn't converged with thickness: a thinner slab gives 1.6 J/m².", "The lowest of the face's empty states lies only 0.91 eV under the vacuum level, and so may reach well outside the face.", "The face's states suggest that broken Si–O bonds are left dangling, and a face that rebonds can have a far lower energy and other band edges.", "The gap at the face isn't converged with thickness: a thinner slab's is at most 4.02 eV.", "The surface stress isn't converged with thickness: a thinner slab gives -0.1 N/m.", "Another cut of this face, which the learned potential puts about as low or lower, wasn't calculated to the end or failed a check."]}, "run_times": {"this_property": ["The learned potential PET-OMat, first guess at the structure, which DFT may not use (48 atoms): 11 s on 4 vCPUs (AMD EPYC).", "The learned potential PET-OMat, screening and relaxations of candidate slabs, 8 runs: from 9 s (at most 128 atoms) to 27 min (at most 200 atoms, 17 faces) on 16 vCPUs (AMD EPYC), summing to 50 min.", "r²SCAN single point, 17 runs: from 13 s (48 atoms, 24 k-points) to 12 min (240 atoms, 33 k-points, cell with vacuum) on 16 vCPUs (AMD EPYC), summing to 33 min.", "r²SCAN single point, 2 runs (240 atoms, 33 k-points, cell with vacuum): 10 min each on 32 vCPUs (AMD EPYC).", "r²SCAN relaxation in a fixed cell, 4 runs (cell with vacuum): from 64 s (144 atoms, 4 k-points, 6 steps) to 2.1 min (288 atoms, 2 k-points, 8 steps) on 16 vCPUs (AMD EPYC), summing to 6.5 min.", "r²SCAN single point with band energies, 2 runs (cell with vacuum): 4.4 min (240 atoms, 4 k-points, bands at 13 k-points) and 5.4 min (288 atoms, 3 k-points, bands at 10 k-points) on 16 vCPUs (AMD EPYC).", "r²SCAN single point with band energies, 2 runs (48 atoms, bands at 1 k-point): 16 s (15 k-points) and 17 s (16 k-points) on 4 vCPUs (AMD EPYC).", "HSE06 single point with band energies (48 atoms, 15 k-points, bands at 3 k-points): 36 s on 16 vCPUs (AMD EPYC).", "HSE06 single point, 2 runs (cell with vacuum): 4.4 min (144 atoms, 3 k-points) and 5.6 min (192 atoms, 2 k-points) on 16 vCPUs (AMD EPYC).", "Together these used 40 vCPU-hours.", "These runs were for 5 cuts of its faces together."]}}